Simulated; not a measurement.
{"formula": "KNaFeO3", "space_group": "C2/c", "property": "band gap", "method": {"name": "HSE06, without phonons or spin–orbit coupling", "program": "dft", "known_error": "In our tests on 44 magnetic insulators of 3d metals, HSE06 missed the measured gap, mostly an edge of absorption, by 0.7 eV on average, and was usually too wide."}, "notes": ["HSE06's band edges were sought on its k-mesh, at points where the ground state's bands lie at or near their edges, and where its own levels pointed to a narrower gap. So a place that symmetry doesn't fix is usually taken from those bands, and is only rough.", "Coordinates of k are in the reciprocal axes of the conventional cell.", "The remaining notes are on the crystal's structure and ground state.", "r²SCAN+U can choose the wrong magnetic order, or give one to a crystal that really has none."], "values": {"band_gap_eV": 2.43, "gap_type": "indirect", "valence_top_at": "zone-boundary point k = (0, 0, 0.5)", "conduction_bottom_at": "near k = (0.49, 0, −0.49)", "least_direct_gap_eV": 2.48, "least_direct_gap_at": "zone-boundary point k = (0.5, 0.5, −0.5)", "sizes_of_the_largest_moments_within_atomic_spheres_μB": {"Fe": 3.09, "O": 0.2}}, "structure": {"cell": {"a": 5.597, "b": 11.121, "c": 5.267, "beta": 98.49}, "sites": [["K", "4e", 0, 0.2438, 0.25], ["Na", "4e", 0, 0.919, 0.25], ["Fe", "4e", 0, 0.5558, 0.25], ["O", "4e", 0, 0.7142, 0.25], ["O", "8f", 0.2101, 0.4605, 0.51]], "relaxed_in": "r²SCAN+U (U = 2.5 eV on Fe)", "starting_structure": "a calculated one from the Alexandria database"}, "ground_state": {"method": "r²SCAN+U", "program": "dft", "energy_above_hull_meV_per_atom": 0, "band_gap_eV": 1.25, "magnetic_order": "antiferromagnetic"}, "run_times": {"this_property": ["HSE06 single point with band energies (12 atoms, 45 k-points, bands at 7 k-points, spin-polarised): 26 s on 16 vCPUs (AMD EPYC)."]}}